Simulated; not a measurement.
{"what": "the Zr 3d and O 1s XPS lines at a defect", "defect": "a vacancy of O", "place": "3.1 Å into the amorphous ZrO₂ from interface 2, amorphous ZrO₂ over amorphous Al₂O₃", "stack": "amorphous ZrO₂ on amorphous Al₂O₃", "series": ["XPS lines: the O vacancy in a stack of amorphous ZrO₂ on amorphous Al₂O₃, by its depth at interface 2, amorphous ZrO₂ over amorphous Al₂O₃"], "model": "The clean cell has 250 atoms and is 11.0 × 11.0 Å in the plane. It repeats 12 Å of amorphous ZrO₂ and 11 Å of amorphous Al₂O₃, with no vacuum. The periodic stack has 12 Å of amorphous ZrO₂ and 11 Å of amorphous Al₂O₃, with two abrupt interfaces and no hydrogen. Both glasses were melted and quenched together, with walls to keep their cations from mixing, on the learned potential NEP89, and then annealed on the learned potential PET-MAD, while a restraint kept the layers from polarising along the normal. This one was chosen from 8 that r²SCAN relaxed, by their energies, gaps, built-in fields and odd coordinations. It was made with Hf, of which Zr then replaced all. r²SCAN aged it by keeping whichever of 294 local disturbances lowered it, and relaxed its atoms and its period at a fixed area. The glass rearranged a little on that replacement, with atoms moving by up to 1.3 Å. It is one model of many possible local structures.", "method": "XPS binding energies by ΔSCF in VASP 6.6.1, with plane waves to 420 eV and PAW potentials, in the screened hybrid HSE06, the meta-GGA r²SCAN and the GGA PBEsol, each self-consistent. A binding energy is the total energy with one core electron taken from one atom, less the ground state's, with the atoms held. The valence electrons relax about the hole. The hole is spherical and has no spin, and the other core electrons are frozen, so there are no multiplets, spin–orbit splittings, satellites or widths. The structures were relaxed beforehand in our DFT code's HSE06. The runs have the one k-point (¼, ¼, ¼). The electron leaves the cell, and the hole's periodic images are removed by this study's own solution of Komsa and Pasquarello's model, with the layers' calculated optical permittivities. That leaves a lone hole at its nearest interface, with the thick layer on each side going on for ever, and with any layer of under 8.5 Å between them as it is. No layer has free carriers. The defect has the lowest form that a search found near its site, from starts that were built by rule or proposed by learned potentials. It's named as it was built, and its bonds show what it became. Only a few of the added and near atoms have a hole. Most near ones were picked for a bond to an added atom or for the largest change of their potential in our DFT code, so they aren't typical. Each charge has the spin that a search for lower electronic states found in our DFT code, and keeps it with the hole. Of the charges that stayed at the defect, those given are up to three that HSE06 has lowest as the Fermi level crosses the gap of amorphous ZrO₂, with the one at its top, and the neutral one of a bare O vacancy. None under −4 was tried, and those over +4 only for some impurities and added protons. The defect's own images are removed by that model too, with static permittivities, and its cell is lined up with the clean stack at the far atoms. The PAW files are Al_GW, O and Zr_sv. VASP's warning from BRMIX comes once, as a charged cell's run starts from neutral atoms' densities, and is harmless there. Where mixing didn't settle, a run went on by direct minimisation, and any error from FEXCP is that first try's.", "known_errors": "Against measurements, this study's HSE06 values (r²SCAN's at metals) were off on average by 0.32 eV (28.4%) in 55 shifts of atoms at interfaces or defects (with the right sign in 50 of the 51 of 0.3 eV or more), 0.33 eV (12.1%) in 16 shifts between layers (with the right sign in 16 of the 16 of 0.3 eV or more) and 0.42 eV (42% of a typical shift of 1 eV) in 38 lines counted from another element's or from a metal's Fermi level. Our marks are 25% with nine right signs in ten for each of the first two groups, and 0.5 eV for the third. By those, the first misses. Without GeO₂'s values, whose miss led us to change Ge's PAW file, the first group was 0.29 eV (26.6%) off, and the first misses. 49 more measured values have no calculated one. A measured peak's assignment to a bonding is itself often inferred, and some were measured on another shell, as Ga's and Ge's 3d. Of the shifts in the first two groups, O's 12 were 0.50 eV (32.1%) off. As a test of the frozen core, HSE06's shifts between gas molecules were set against all-electron ΔSCF in PySCF: Zr 3d was, in one shift, 0.09 eV (4%) too large; O 1s was, on average over 15 shifts, 0.02 eV (1%) off. In r²SCAN, a cell of twice the area moved six shifts in three clean stacks by up to 0.04 eV (4% of a shift of 1 eV), and a 4 × 4 mesh of k-points by up to 0.01. A shift between two layers includes this model's interface dipole. Its error can only be judged from the band offsets, which have the functional's own error too. Over this study's defects the size checks average 0.02, 0.03 and 0.07 eV at charges 0, ±1 and ±2 (about 9, 3 and 6% of the initial-state changes), though far-reaching forms have none. At ±3 and ±4, where few have one, the correction for the defect's images averages 0.4 eV (25%). No higher charge has one, so those are the least sure. ", "notes": ["With the defect in charge +2, 4 bonds beyond the defect's own atoms have formed or broken, so the changes include a rearrangement of the stack.", "With the defect in charge +1, 5 bonds beyond the defect's own atoms have formed or broken, so the changes include a rearrangement of the stack.", "With the defect in charge 0, 4 bonds beyond the defect's own atoms have formed or broken, so the changes include a rearrangement of the stack.", "An unpaired electron splits the lines of the atoms that it lies on, and the values are of the mean.", "No value is given where the hole moves an electron from one of the defect's orbitals to another, which sudden photoemission need not do. That is so in HSE06 for Zr28 in charge +1.", "No value is given where the hole pulls an empty level under the filled ones, and draws electrons into it, which sudden photoemission need not do. That is so in r²SCAN and PBEsol for Zr28 in charge +1 and Zr28 in charge 0.", "No value is given where a run didn't converge or gave no result. That is so in HSE06 for Zr28 in charge 0."], "conventions": "A shift is positive where the binding energy is higher, and counts from a layer's mean line in the clean stack: Zr 3d and O 1s from that of the amorphous ZrO₂. A mean line is that of the layer's regular inner atoms, with their mean initial state and the mean screening of up to three of them. A shift's initial-state part is that of the core's Kohn–Sham level in the ground state, and its final-state part is the rest, which comes from how the hole is screened. Each binding energy is calculated as a difference from the same line in a gas, and put on an absolute scale by the measured O 1s at 539.9 eV in H₂O (as given in Huang, J. Chem. Theory Comput., 20, 7990, 2024). A shift uses no measured value. The valence edge of amorphous ZrO₂ is its bulk's, at the layer's middle in the clean stack, in each functional's own bands, and a crystal's includes spin–orbit coupling. Its distance from this cell's last filled level is our DFT code's, with r²SCAN's for PBEsol. A measurement from the Fermi level is higher by that level's height over the edge. An IAO charge is an atom's charge in our DFT code's intrinsic atomic orbitals, in HSE06, without the hole. Atoms keep their numbers in the clean stack. A depth counts from the plane that divides two layers, which an interface's own atoms can lie on either side of. Interface 1 is amorphous ZrO₂ under amorphous Al₂O₃. Interface 2 is amorphous ZrO₂ over amorphous Al₂O₃. Added atoms follow the last. A change is an atom's binding energy with the defect, less its own in the clean stack. Places in Å count from the defect's centre, with z across the layers.", "mean_lines_of_the_clean_stack": [{"line": "Zr 3d", "layer": "amorphous ZrO₂", "inner_atoms": 21, "of_which_a_hole_counts_in_the_mean": 3, "shift_eV": "the zero", "Zr 3d binding energy from the valence edge of amorphous ZrO₂, less that of gaseous ZrF₄ from the vacuum, eV": {"HSE06": -11.94, "r²SCAN": -11.14, "PBEsol": -10.84}, "standard_deviation_of_their_initial_state_shifts_in_PBEsol_eV": 0.17, "slope_of_the_layer's_initial_state_shifts_along_z_in_PBEsol_eV_per_nm": -0.05, "part of the line that is screening by the other layers, in the continuum model, eV": 0.04}, {"line": "O 1s", "layer": "amorphous ZrO₂", "inner_atoms": 39, "of_which_a_hole_counts_in_the_mean": 3, "shift_eV": "the zero", "O 1s binding energy from the valence edge of amorphous ZrO₂, eV": {"HSE06": 527.23, "r²SCAN": 527.95, "PBEsol": 528.38}, "standard_deviation_of_their_initial_state_shifts_in_PBEsol_eV": 0.19, "slope_of_the_layer's_initial_state_shifts_along_z_in_PBEsol_eV_per_nm": -0.05, "part of the line that is screening by the other layers, in the continuum model, eV": 0.04}, {"line": "O 1s", "layer": "amorphous Al₂O₃", "inner_atoms": 39, "of_which_a_hole_counts_in_the_mean": 3, "shift_eV": {"HSE06": 0.86, "r²SCAN": 0.94, "PBEsol": 0.85}, "O 1s binding energy from the valence edge of amorphous ZrO₂, eV": {"HSE06": 528.09, "r²SCAN": 528.88, "PBEsol": 529.23}, "standard_deviation_of_their_initial_state_shifts_in_PBEsol_eV": 0.44, "slope_of_the_layer's_initial_state_shifts_along_z_in_PBEsol_eV_per_nm": -0.32, "part of the line that is screening by the other layers, in the continuum model, eV": -0.08}], "the_same_atoms_in_the_clean_stack": [{"atom": "Zr35", "place": "2.2 Å into the amorphous ZrO₂ from interface 2", "bonds_angstrom": {"O222": 1.917, "O229": 2.075, "O198": 2.111, "O199": 2.179, "O91": 2.248, "O62": 2.28}, "iao_charge": 1.66, "Zr 3d shift, eV": {"HSE06": 0.2, "r²SCAN": 0.19, "PBEsol": 0.17}, "parts_of_PBEsol's_shift_eV": {"initial_state": 0.06, "final_state": 0.11}}, {"atom": "Zr28", "place": "4.6 Å into the amorphous ZrO₂ from interface 2", "bonds_angstrom": {"O222": 1.971, "O57": 2.05, "O58": 2.076, "O89": 2.094, "O79": 2.106, "O90": 2.551, "O184": 2.623}, "iao_charge": 1.62, "Zr 3d shift, eV": {"HSE06": -0.04, "r²SCAN": -0.02, "PBEsol": -0.01}, "parts_of_PBEsol's_shift_eV": {"initial_state": -0.07, "final_state": 0.06}}, {"atom": "O198", "place": "1.7 Å into the amorphous ZrO₂ from interface 2", "bonds_angstrom": {"Al144": 1.823, "Zr35": 2.111, "Zr10": 2.126}, "bond_angles_degrees": [103, 120, 133], "iao_charge": -0.85, "O 1s shift, eV": {"HSE06": 0.43, "r²SCAN": 0.44, "PBEsol": 0.39}, "parts_of_PBEsol's_shift_eV": {"initial_state": 0.01, "final_state": 0.38}}], "with_the_defect": [{"charge": "+2", "net_spin_moment_mu_B": 0, "Fermi levels at which our DFT code's HSE06 has it lowest of the charges that stayed at the defect, in eV over the valence edge of amorphous ZrO₂ where that layer comes nearest, in a gap of 5.06 eV": [0.0, 3.98], "place": "3.1 Å into the amorphous ZrO₂ from interface 2", "new_bonds_angstrom": {"Zr36–O52": 2.43}, "broken_bonds_angstrom": {"Zr7–O52": 3.52, "Zr36–O184": 3.12, "O86–Al161": 2.5}, "atoms_with_a_hole": [{"atom": "Zr35", "which": "2.3 Å from the defect's centre", "place": "2.0 Å into the amorphous ZrO₂ from interface 2", "bonds_angstrom": {"O199": 1.993, "O62": 1.993, "O229": 2.0, "O198": 2.05, "O91": 2.319}, "iao_charge": 1.66, "Zr 3d shift, eV": {"HSE06": 0.99, "r²SCAN": 0.91, "PBEsol": 0.83}, "parts_of_PBEsol's_shift_eV": {"initial_state": 0.76, "final_state": 0.07}, "change_eV": {"HSE06": 0.79, "r²SCAN": 0.71, "PBEsol": 0.66}, "parts_of_PBEsol's_change_eV": {"initial_state": 0.7, "final_state": -0.04}}, {"atom": "Zr28", "which": "2.5 Å from the defect's centre", "place": "5.0 Å into the amorphous ZrO₂ from interface 2", "bonds_angstrom": {"O90": 2.005, "O58": 2.075, "O89": 2.092, "O57": 2.096, "O79": 2.13, "O184": 2.303}, "iao_charge": 1.59, "Zr 3d shift, eV": {"HSE06": 0.25, "r²SCAN": 0.25, "PBEsol": 0.24}, "parts_of_PBEsol's_shift_eV": {"initial_state": 0.23, "final_state": 0.01}, "change_eV": {"HSE06": 0.29, "r²SCAN": 0.27, "PBEsol": 0.25}, "parts_of_PBEsol's_change_eV": {"initial_state": 0.3, "final_state": -0.05}}, {"atom": "O198", "which": "2.8 Å from the defect's centre", "place": "1.7 Å into the amorphous ZrO₂ from interface 2", "bonds_angstrom": {"Al144": 1.875, "Zr35": 2.05, "Zr10": 2.143}, "bond_angles_degrees": [102, 117, 142], "iao_charge": -0.84, "O 1s shift, eV": {"HSE06": 1.24, "r²SCAN": 1.2, "PBEsol": 1.1}, "parts_of_PBEsol's_shift_eV": {"initial_state": 0.74, "final_state": 0.36}, "change_eV": {"HSE06": 0.82, "r²SCAN": 0.77, "PBEsol": 0.71}, "parts_of_PBEsol's_change_eV": {"initial_state": 0.73, "final_state": -0.02}}], "near_atoms_angstrom": {"Zr35": [-1.83, -0.68, -1.13], "O58": [0.19, -0.7, 2.33], "Zr28": [1.28, 0.99, 1.85], "O184": [-0.04, 2.46, 0.67], "O199": [-2.06, 1.3, -0.97], "O198": [-0.6, -2.29, -1.44], "O79": [2.47, 1.72, 0.23], "O91": [-0.85, 0.14, -3.06], "O229": [-3.13, -0.91, 0.38], "O97": [1.65, -2.67, 0.96], "O57": [2.86, -0.37, 1.63], "O49": [2.23, 1.03, -2.62], "O89": [-0.13, 1.8, 3.16], "O105": [3.45, -0.67, -1.1], "O86": [-0.09, 3.27, -1.76], "Al145": [0.93, 0.21, -3.62], "O108": [1.19, -1.55, -3.28]}, "PBEsol's initial-state changes of the near atoms' lines, with no hole, eV": {"Zr35 3d": 0.7, "O58 1s": 0.37, "Zr28 3d": 0.3, "O184 1s": 0.18, "O199 1s": 0.39, "O198 1s": 0.73, "O79 1s": 0.16, "O91 1s": 0.3, "O229 1s": 0.44, "O97 1s": 0.29, "O57 1s": 0.21, "O49 1s": 0.28, "O89 1s": 0.07, "O105 1s": 0.23, "O86 1s": 0.38, "Al145 2p": 0.26, "O108 1s": 0.31}}, {"charge": "+1", "net_spin_moment_mu_B": 1, "hirshfeld_spins_in_dft's_HSE06": {"Zr30": 0.23, "Zr35": 0.52}, "Fermi levels at which our DFT code's HSE06 has it lowest of the charges that stayed at the defect, in eV over the valence edge of amorphous ZrO₂ where that layer comes nearest, in a gap of 5.06 eV": [4.0, 4.48], "place": "3.1 Å into the amorphous ZrO₂ from interface 2", "new_bonds_angstrom": {"Zr36–O52": 2.45}, "broken_bonds_angstrom": {"Zr7–O52": 3.51, "Zr7–O114": 2.94, "Zr36–O184": 3.09, "O86–Al161": 2.57}, "atoms_with_a_hole": [{"atom": "Zr35", "which": "2.4 Å from the defect's centre", "place": "2.0 Å into the amorphous ZrO₂ from interface 2", "bonds_angstrom": {"O62": 2.049, "O198": 2.05, "O229": 2.089, "O199": 2.09, "O91": 2.422}, "iao_charge": 1.38, "Zr 3d shift, eV": {"HSE06": -0.76, "r²SCAN": -0.59, "PBEsol": -0.41}, "parts_of_PBEsol's_shift_eV": {"initial_state": -0.05, "final_state": -0.36}, "change_eV": {"HSE06": -0.96, "r²SCAN": -0.78, "PBEsol": -0.58}, "parts_of_PBEsol's_change_eV": {"initial_state": -0.11, "final_state": -0.47}}, {"atom": "Zr28", "which": "2.4 Å from the defect's centre", "place": "5.0 Å into the amorphous ZrO₂ from interface 2", "bonds_angstrom": {"O90": 2.015, "O58": 2.074, "O57": 2.087, "O89": 2.09, "O79": 2.119, "O184": 2.316}, "iao_charge": 1.59}, {"atom": "O198", "which": "2.9 Å from the defect's centre", "place": "1.6 Å into the amorphous ZrO₂ from interface 2", "bonds_angstrom": {"Al144": 1.86, "Zr35": 2.05, "Zr10": 2.131}, "bond_angles_degrees": [102, 117, 141], "iao_charge": -0.83, "O 1s shift, eV": {"HSE06": 0.96, "r²SCAN": 0.96, "PBEsol": 0.91}, "parts_of_PBEsol's_shift_eV": {"initial_state": 0.56, "final_state": 0.35}, "change_eV": {"HSE06": 0.53, "r²SCAN": 0.52, "PBEsol": 0.52}, "parts_of_PBEsol's_change_eV": {"initial_state": 0.55, "final_state": -0.03}}], "near_atoms_angstrom": {"Zr35": [-1.98, -0.82, -1.15], "Zr28": [1.26, 0.98, 1.85], "O58": [0.18, -0.71, 2.37], "O184": [-0.09, 2.47, 0.69], "O199": [-2.28, 1.25, -1.0], "O198": [-0.67, -2.36, -1.47], "O79": [2.45, 1.72, 0.25], "O91": [-0.85, 0.13, -3.07], "O97": [1.63, -2.67, 0.95], "O229": [-3.12, -0.8, 0.6], "O57": [2.83, -0.38, 1.65], "O49": [2.26, 1.01, -2.62], "O89": [-0.13, 1.8, 3.17], "O105": [3.44, -0.69, -1.08], "O86": [-0.11, 3.27, -1.72], "Al145": [0.93, 0.2, -3.58], "O108": [1.2, -1.57, -3.25]}, "PBEsol's initial-state changes of the near atoms' lines, with no hole, eV": {"Zr35 3d": -0.11, "Zr28 3d": 0.2, "O58 1s": 0.25, "O184 1s": 0.04, "O199 1s": 0.01, "O198 1s": 0.55, "O79 1s": 0.05, "O91 1s": -0.02, "O97 1s": 0.16, "O229 1s": 0.01, "O57 1s": 0.06, "O49 1s": 0.13, "O89 1s": -0.03, "O105 1s": 0.09, "O86 1s": 0.24, "Al145 2p": 0.1, "O108 1s": 0.13}}, {"charge": "0", "net_spin_moment_mu_B": 0, "Fermi levels at which our DFT code's HSE06 has it lowest of the charges that stayed at the defect, in eV over the valence edge of amorphous ZrO₂ where that layer comes nearest, in a gap of 5.06 eV": [4.49, 5.06], "place": "3.1 Å into the amorphous ZrO₂ from interface 2", "new_bonds_angstrom": {"Zr36–O52": 2.51}, "broken_bonds_angstrom": {"Zr7–O52": 3.46, "Zr7–O114": 3.09, "Zr36–O184": 3.11}, "atoms_with_a_hole": [{"atom": "Zr35", "which": "2.5 Å from the defect's centre", "place": "2.0 Å into the amorphous ZrO₂ from interface 2", "bonds_angstrom": {"O198": 2.044, "O62": 2.075, "O229": 2.114, "O199": 2.37, "O91": 2.475}, "iao_charge": 1.14, "Zr 3d shift, eV": {"HSE06": -1.8, "r²SCAN": -1.51, "PBEsol": -1.24}, "parts_of_PBEsol's_shift_eV": {"initial_state": -0.68, "final_state": -0.56}, "change_eV": {"HSE06": -2.0, "r²SCAN": -1.7, "PBEsol": -1.41}, "parts_of_PBEsol's_change_eV": {"initial_state": -0.74, "final_state": -0.67}}, {"atom": "Zr28", "which": "2.4 Å from the defect's centre", "place": "4.9 Å into the amorphous ZrO₂ from interface 2", "bonds_angstrom": {"O90": 2.022, "O57": 2.079, "O58": 2.084, "O89": 2.089, "O79": 2.095, "O184": 2.377}, "iao_charge": 1.6}, {"atom": "O198", "which": "2.9 Å from the defect's centre", "place": "1.7 Å into the amorphous ZrO₂ from interface 2", "bonds_angstrom": {"Al144": 1.854, "Zr35": 2.044, "Zr10": 2.154}, "bond_angles_degrees": [101, 117, 141], "iao_charge": -0.82, "O 1s shift, eV": {"HSE06": 0.66, "r²SCAN": 0.69, "PBEsol": 0.68}, "parts_of_PBEsol's_shift_eV": {"initial_state": 0.37, "final_state": 0.31}, "change_eV": {"HSE06": 0.23, "r²SCAN": 0.26, "PBEsol": 0.29}, "parts_of_PBEsol's_change_eV": {"initial_state": 0.36, "final_state": -0.07}}], "near_atoms_angstrom": {"Zr28": [1.25, 0.99, 1.83], "O58": [0.18, -0.71, 2.38], "Zr35": [-2.06, -0.9, -1.15], "O184": [-0.16, 2.5, 0.65], "O198": [-0.73, -2.42, -1.46], "O79": [2.38, 1.75, 0.24], "O199": [-2.41, 1.44, -1.03], "O91": [-0.87, 0.13, -3.06], "O229": [-3.08, -0.68, 0.69], "O97": [1.63, -2.67, 0.95], "O57": [2.82, -0.36, 1.63], "O49": [2.19, 1.03, -2.59], "O89": [-0.14, 1.81, 3.15], "O105": [3.42, -0.67, -1.07], "Al145": [0.91, 0.18, -3.58], "O86": [0.15, 3.19, -1.88], "O108": [1.19, -1.59, -3.23]}, "PBEsol's initial-state changes of the near atoms' lines, with no hole, eV": {"Zr28 3d": 0.14, "O58 1s": 0.15, "Zr35 3d": -0.74, "O184 1s": -0.11, "O198 1s": 0.36, "O79 1s": -0.05, "O199 1s": -0.16, "O91 1s": -0.33, "O229 1s": -0.19, "O97 1s": 0.07, "O57 1s": -0.04, "O49 1s": -0.07, "O89 1s": -0.1, "O105 1s": -0.02, "Al145 2p": -0.13, "O86 1s": -0.07, "O108 1s": -0.07}}], "agreement_of_the_functionals_on_the_changes": {"margin": 0.1, "all methods": {"on_each_atom's_sign": {"agree": 7, "disagree": 0}, "on_each_pair's_order": {"agree": 19, "disagree": 0, "too_close_to_tell": 2}}, "r²SCAN against HSE06": {"on_each_atom's_sign": {"agree": 7, "disagree": 0}, "on_each_pair's_order": {"agree": 19, "disagree": 0, "too_close_to_tell": 2}, "mean_difference": 0.05, "mean_absolute_difference_as_percent_of_the_mean_size": 11.9, "mean_absolute_difference_in_changes_between_atoms_as_percent_of_their_mean_size": 13.5}, "PBEsol against HSE06": {"on_each_atom's_sign": {"agree": 7, "disagree": 0}, "on_each_pair's_order": {"agree": 19, "disagree": 0, "too_close_to_tell": 2}, "mean_difference": 0.106, "mean_absolute_difference_as_percent_of_the_mean_size": 23.5, "mean_absolute_difference_in_changes_between_atoms_as_percent_of_their_mean_size": 26.4}}, "median minutes for one hole on 32 CPUs, with each functional starting from the last one's orbitals": {"PBEsol": 3.3, "r²SCAN": 4.6, "HSE06": 26.1}, "run_times": ["single points of the ground state in VASP, in PBEsol, then r²SCAN, then HSE06, 4 runs (249 to 250 atoms): 2,434 to 3,704 s each on 32 vCPUs (AMD EPYC).", "single points with a core hole in VASP, in PBEsol, then r²SCAN, then HSE06, 21 runs (249 to 250 atoms): 1,366 to 7,241 s each on 32 vCPUs (AMD EPYC, Intel Xeon).", "single points with a core hole in VASP, in PBEsol, then r²SCAN, 2 runs (249 atoms): 654 to 1,125 s each on 32 vCPUs (AMD EPYC)."]}